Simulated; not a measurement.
{"formula": "Sc2Ru3Ga3", "space_group": "Pmmm", "property": "Mössbauer parameters", "of": {"nucleus": "99Ru"}, "method": {"name": "r²SCAN", "program": "dft", "known_error": "In our tests its isomer shifts missed 11 measured ones by 0.06 mm/s on average, of a range of 1.9."}, "notes": ["The parameters are for atoms at rest. Velocities are for the γ ray of 89.4 keV. The coupling is eQVzz, for the excited level's tabulated quadrupole moment Q of +231 mb (Stone, IAEA, INDC(NDS)-0833, 2021). A site's number counts its element's sites in the structure's order.", "The isomer shift is against Ru metal, from the density at the nucleus by a straight line that is fitted to the measured shifts of 11 sites. Four of those are complex ions, which we calculated in salts of our own choice. We haven't compared this nucleus's calculated couplings with measured ones.", "Where the asymmetry is near 1, the signs and Vzz's axis say little."], "values": {"sites": {"Ru1": {"isomer_shift_mm_per_s": -0.29, "quadrupole_coupling_mm_per_s": -0.71, "Vzz_1e21_V_per_m2": -9.17, "asymmetry": 0.86, "Vzz_axis": "along b"}, "Ru2": {"isomer_shift_mm_per_s": -0.42, "quadrupole_coupling_mm_per_s": 0.54, "Vzz_1e21_V_per_m2": 7.02, "asymmetry": 0.83, "Vzz_axis": "along c"}, "Ru3": {"isomer_shift_mm_per_s": -0.43, "quadrupole_coupling_mm_per_s": 0.55, "Vzz_1e21_V_per_m2": 7.07, "asymmetry": 0.01, "Vzz_axis": "along b"}}, "mean_isomer_shift_mm_per_s": -0.38}, "structure": {"cell": {"a": 4.267, "b": 4.309, "c": 6.66}, "sites": [["Sc", "2q", 0, 0, 0.2376], ["Ru", "1b", 0.5, 0, 0], ["Ru", "1e", 0, 0.5, 0], ["Ru", "1g", 0, 0.5, 0.5], ["Ga", "1d", 0.5, 0, 0.5], ["Ga", "2t", 0.5, 0.5, 0.227]], "relaxed_in": "r²SCAN", "starting_structure": "a calculated one from the Alexandria database"}, "ground_state": {"method": "r²SCAN", "program": "dft", "energy_above_hull_meV_per_atom": 100, "magnetic_order": "none"}, "notes_on_the_results": {"notes": ["By Löwdin's projections, Ru1's d orbitals hold 7.56 electrons, and dxy + dx²−y² − (dxz + dyz)/2 − dz² is +0.07, with z along the axis of Vzz; Ru2's d orbitals hold 7.52 electrons, and dxy + dx²−y² − (dxz + dyz)/2 − dz² is +0.07, with z along the axis of Vzz; Ru3's d orbitals hold 7.52 electrons, and dxy + dx²−y² − (dxz + dyz)/2 − dz² is −0.03, with z along the axis of Vzz. These counts move charge from anions to cations, so they compare only between sites with like neighbours, and to about 0.03 electron. A positive imbalance makes Vzz more positive, but uneven p orbitals, which aren't counted, often outweigh it."]}, "run_times": {"this_property": ["r²SCAN single point with electric field gradients, 2 runs (8 atoms): 18 s (1,540 k-points) and 24 s (3,136 k-points) on 16 vCPUs.", "r²SCAN single point (8 atoms, 756 k-points): 35 s on 4 vCPUs (Intel Xeon).", "Together these used 14 vCPU-minutes."]}}